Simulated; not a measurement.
{"formula": "MnF2", "space_group": "Pbcn", "property": "orbital make-up of the electronic states", "method": {"name": "r²SCAN+U (U = 1.7 eV on Mn), with Löwdin's projections of the states", "program": "our DFT code", "known_error": "In our tests on eleven compounds of Cr to Ni, VASP's U, which acts on other orbitals than our DFT code's, gave the d states 1 to 9 points more of the valence edge, in one made the lowest empty state another band's, and moved the d states' centre up by up to 0.4 eV and the anion's p down by up to 0.6 in the five where those were compared, while another choice of orbitals often changes a share by 10 to 60% of itself."}, "notes": ["Our DFT code projects the states on free atoms' orbitals, made orthogonal by Löwdin's method, and our own script averages over energy, so counts and shares are approximate.", "A shell's centre is the mean energy of the middle 80% of its filled states, over all its element's atoms, and its marks are the means around their 10% and 90% points. Its count includes its share of the bonds, so a formally empty shell has one too.", "What a shell has below the lowest energy that is counted, as in the 2s bands of N, O and F, is left out, so its count can be short.", "Energies are from the valence-band top, and states are counted down to −12 eV. A shell may have gaps between its marks, so its centre is a mean and needn't be a level. Weight in a distant band can pull a mark far out, and the centre too.", "The U lowers the filled states of the shell that it acts on and raises the empty ones, so these figures depend on its size.", "The shares of the highest filled and the lowest empty state are means over any states that are degenerate with them. Those within 0.3 eV can differ, since a flatter band nearby can outweigh that state.", "The remaining notes are on the crystal's structure and ground state.", "In our tests on five chlorides and bromides, the gap in r²SCAN with a U was up to 1.5 eV too narrow. We have tested no fluoride, whose gap may be several eV too narrow.", "r²SCAN+U can choose the wrong magnetic order, or give one to a crystal that really has none."], "caution": "Some of these results are doubtful; see the notes after them.", "values": {"filled_shells": {"Mn 3d": {"electrons_per_atom": 5.1, "centre_eV": -1.68, "lower_mark_eV": -5.1, "upper_mark_eV": -0.2}, "F 2p": {"electrons_per_atom": 5.8, "centre_eV": -4.49, "lower_mark_eV": -5.8, "upper_mark_eV": -2.6}}, "shares_within_0.3_eV_of_the_valence_band_top_percent": {"Mn 3d": 70, "F 2p": 28, "the rest": 2}, "shares_within_0.3_eV_of_the_conduction_band_bottom_percent": {"F 2p": 2, "the rest": 98}, "shares_of_the_highest_filled_state_percent": {"Mn 3d": 68, "F 2p": 31, "the rest": 1}, "shares_of_the_lowest_empty_state_percent": {"the rest": 99}}, "structure": {"cell": {"a": 4.956, "b": 5.817, "c": 5.364}, "sites": [["Mn", "4c", 0, 0.1708, 0.25], ["F", "8d", 0.2285, 0.1059, 0.5789]], "relaxed_in": "r²SCAN+U (U = 1.7 eV on Mn)", "starting_structure": "a calculated one from the Materials Project"}, "ground_state": {"method": "r²SCAN+U", "program": "our DFT code", "energy_above_hull_meV_per_atom": 0, "magnetic_order": "antiferromagnetic"}, "notes_on_the_results": {"notes": ["The rest of the states lies in shells that aren't named, such as most elements' outer s, or in no orbital, as between the atoms. At the conduction-band bottom it is so large that the named shells are a poor description. Most metals' empty p shells aren't projected on, so their neighbours' counts and shares take in part of that weight."]}, "run_times": {"this_property": ["Our DFT code, r²SCAN+U single point with density of states (12 atoms, 5×5×5 k-mesh, 1,210-point k-mesh for the density of states, spin-polarised): 47 s on 16 vCPUs (AMD EPYC)."]}}